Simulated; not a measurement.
{"formula": "ZrTa3C4", "space_group": "I4/mmm", "property": "optical response and colour of a metal", "method": {"name": "r²SCAN", "program": "dft", "known_error": "In our tests on 21 metals, its reflectance near 633 nm missed the measured one by 4 percentage points in the median, but by 19 to 28 in copper, TiN and AuAl₂, and in an earlier test by 38 in VN."}, "notes": ["The spectrum is that of independent particles, without local fields or spin–orbit coupling. The free electrons' damping isn't calculated, but taken as 0.1 eV. The transitions between bands are smeared by 0.1 eV, and their lifetimes, which would smooth peaks and dips, are left out.", "A reflectance is a flat surface's at normal incidence, and the colour is that of its mirror reflection in daylight. They and ε are means over polarisations. The film is free-standing and has that mean ε, and the sunlight is AM1.5G. The sphere is far smaller than the wavelength, and a value for a range is a mean over photon energy. The dip is the lowest clear local minimum from 390 to 750 nm, and its place is only rough.", "The lowest plasmon is taken as the first energy at which ε₁ rises through zero with an ε₂ under 2, or under 5 if that zero is sharp. The strongest peak of energy loss can lie far higher. Over 8 eV ε₁ often grazes zero, so the plasmon can be many eV wide, and another zero could have counted. Its energy hasn't been tested against measurement."], "structure": {"cell": {"a": 4.518, "c": 9.025}, "sites": [["Zr", "2a", 0, 0, 0], ["Ta", "2b", 0, 0, 0.5], ["Ta", "4d", 0, 0.5, 0.25], ["C", "4c", 0, 0.5, 0], ["C", "4e", 0, 0, 0.2532]], "relaxed_in": "r²SCAN", "starting_structure": "a calculated one, made by putting other elements into a structure from the Materials Project or the Crystallography Open Database and relaxing it with the learned potential PET-OMat"}, "values": {"unscreened_plasma_energy_of_free_electrons_eV": 7.02, "least_unscreened_plasma_energy_over_polarisations_eV": 6.23, "polarisation_of_plasmon_and_onset": "across c", "lowest_plasmon_eV": 22.91, "interband_onset_eV": null, "reflectance_percent": {"450 nm": 25, "550 nm": 38, "633 nm": 59, "650 nm": 63}, "permittivity_at_633_nm": {"ε1": -5.6, "ε2": 6.5}, "dip_in_reflectance": {"wavelength_nm": 460, "reflectance_percent": 25}, "interband_ε2": {"0.5 eV": 40, "0.75 eV": 14, "1 eV": 9.6, "1.25 eV": 10, "1.5 eV": 8.9, "2 eV": 5.6, "3 eV": 5.6, "5 eV": 14}, "plasmonic_quality_−ε1/ε2_at_633_nm": 0.86, "colour_CIELAB": {"L*": 70, "a*": 14, "b*": 21, "C*": 25}, "sunlight_absorbed_by_an_opaque_piece_percent": 37, "daylight_through_a_10_nm_film_percent": 56, "width_of_hyperbolic_range_eV": 0.0, "absorption_of_a_small_sphere_in_water_um2_per_um3": {"400 to 700 nm": 25, "700 to 1350 nm": 5.4}, "mean_interband_ε2_from_800_to_2500_nm": 13}, "ground_state": {"method": "r²SCAN", "program": "dft", "energy_above_hull_meV_per_atom": 17, "magnetic_order": "none"}, "notes_on_the_results": {"notes": ["The free electrons' plasma energy is 7.02 eV (7.4 across c and 6.2 along c). The plasmon is given for light polarised across c, where the crystal conducts best. That polarisation's ε₁ first rises through zero at 2.33 eV, but with an ε₂ of 5.5 that is too damped to count as a plasmon. The lowest zero that is sharp, or has little loss, is the plasmon at 22.91 eV.", "Up to 8 eV, the mean ε₂ of the transitions between bands has a local peak of 17 at 4.7 eV. For light polarised across c, the ε₂ of the transitions between bands is already over 1 at 0.3 eV, the lowest energy that is looked at, so no onset is given. A clear window, in which it stays under 1 just above the plasmon, is looked for only where the plasmon lies under 5 eV.", "At 633 nm, depending on the polarisation, it reflects 58% across c and 61% along c, a contrast of 3 points.", "Between 0.5 and 5 eV, a small sphere of it in water absorbs with its most prominent peak at 2.15 eV, where its cross-section for each volume is 39 μm² per μm³ and ε is −2.8 + 5.6i for the polarisation that absorbs most. The sphere's plasmon needs ε₁ near −3.5 and a small ε₂.", "From 5.15 eV to 5.66 eV, ε₁ is negative for one polarisation and positive for another, and that is the widest of several such stretches. But to count as hyperbolic it has to be larger in size than ε₂ in both, and no such range is 0.05 eV wide. Within that stretch it comes nearest at 5.30 eV, where ε is 0.21 + 12i across c and −0.20 + 13i along c."]}, "run_times": {"this_property": ["r²SCAN single point with independent-particle optics (8 atoms, 800 k-points, 51 empty bands): 11 min on 4 vCPUs (AMD EPYC)."]}}